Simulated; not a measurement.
{"formula": "GeH2I2", "space_group": "C2/m", "property": "spin–orbit splittings at the band edges", "method": {"name": "r²SCAN with spin–orbit coupling", "program": "dft", "known_error": "In our tests on 11 semiconductors with no atom heavier than tellurium, r²SCAN's split-off energies were typically 5% under the measured ones (in Carrier and Wei, arXiv:cond-mat/0403409), while its gaps are usually too narrow, and its spin splittings have had only one test against measurement (Sakano et al., arXiv:1205.3005)."}, "notes": ["The bands, and so the gap, were made self-consistent with spin–orbit coupling, with no atom moved.", "The crystal has an inversion, which with time reversal keeps every level twofold, so no band's spins are split.", "Coordinates of k are in the reciprocal axes of the conventional cell.", "The remaining notes are on the crystal's structure and ground state.", "The gap in r²SCAN+rVV10 is typically 20 to 30% too narrow, by our tests.", "With spin–orbit coupling a gap in r²SCAN+rVV10 is usually too narrow, so it needn't be nearer the real one than the gap without."], "values": {"r²SCAN_gap_without_the_coupling_eV": 2.4, "r²SCAN_gap_with_the_coupling_eV": 2.28, "valence_top_at": "near k = (0.01, 0.17, −0.04)", "conduction_bottom_at": "Γ", "valence_spin_splitting_meV": 0, "valence_spin_splitting_coefficient_α_eV_Å": 0, "conduction_spin_splitting_meV": 0, "conduction_spin_splitting_coefficient_α_eV_Å": 0}, "structure": {"cell": {"a": 7.305, "b": 4.223, "c": 9.049, "beta": 90.18}, "sites": [["Ge", "2a", 0, 0, 0], ["H", "4i", 0.0345, 0, 0.5304], ["I", "4i", 0.3329, 0, 0.8066]], "relaxed_in": "r²SCAN+rVV10", "starting_structure": "a calculated one from the Alexandria database"}, "ground_state": {"method": "r²SCAN+rVV10", "program": "dft", "energy_above_hull_meV_per_atom": 19, "magnetic_order": "none"}, "notes_on_the_results": {"notes": ["Without the coupling, neither edge is a threefold level that lies clear of the other bands, so no split-off energy is given."]}, "run_times": {"this_property": ["r²SCAN single point, 2 runs (5 atoms): 4 s (64 k-points) and 15 s (288 k-points) on 4 vCPUs (Intel Xeon).", "r²SCAN single point with band energies, 5 runs (5 atoms, 64 k-points): from 6 s (bands at 15 k-points) to 12 s (bands at 126 k-points) on 4 vCPUs (Intel Xeon), summing to 45 s.", "r²SCAN+SOC single point with band energies (5 atoms, 64 k-points, with a search for the band edges over many further k-points): 11 s on 16 vCPUs (Intel Xeon).", "Together these used 7.2 vCPU-minutes."]}}